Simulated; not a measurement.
{"defect": "Ga in place of Al", "place": "1.2 Å into the amorphous Al₂O₃ from interface 2, amorphous In₃GaZn₂O₈ over amorphous Al₂O₃", "stack": "amorphous Al₂O₃ on amorphous In₃GaZn₂O₈", "series": ["Ga on the Al site of amorphous Al₂O₃ in a stack of amorphous Al₂O₃ on amorphous In₃GaZn₂O₈, by its depth at interface 2, amorphous In₃GaZn₂O₈ over amorphous Al₂O₃"], "model": "The clean cell has 270 atoms and is 11.0 × 11.0 Å in the plane. It repeats 15 Å of amorphous In₃GaZn₂O₈ and 12 Å of amorphous Al₂O₃, with no vacuum. The periodic stack has 15 Å of amorphous In₃GaZn₂O₈ and 12 Å of amorphous Al₂O₃, with two abrupt interfaces and no hydrogen. Both glasses were melted and quenched together, with walls to keep their cations from mixing, on the learned potential NEP89, and then annealed on the learned potential PET-MAD, while a restraint kept the layers from polarising along the normal. This one was chosen from 8 that r²SCAN relaxed, by their energies, gaps, built-in fields and odd coordinations. It was quenched as InGaZnO₄, and In then replaced half of the Ga, evenly in depth and on the sites with more neighbours. r²SCAN aged it by keeping whichever of 882 local disturbances lowered it, and relaxed its atoms and its period at a fixed area. The glass rearranged on that replacement, with atoms moving by up to 2.1 Å, so a site may have other neighbours than in the InGaZnO₄ stack. It is one model of many possible local structures.", "method": "Plane-wave PAW DFT in our DFT code, with waves that fade out about a cutoff of 510 eV and end at 561, the one k-point (¼, ¼, ¼) and 0.01 eV of Gaussian smearing. The meta-GGA r²SCAN and the screened hybrid HSE06 each relaxed all the atoms, at a fixed lattice. The learned potential PET-MAD, which knows no charge, relaxed 50 starts near this site and proposed 16 forms. Rough neutral single points, and then the relaxed states' orbitals, suggested which charges could be stable with the Fermi level between about -0.5 and 3.9 eV on HSE06's scale below. No charge past ±4 was tried, nor past ±2 in a cell that differs from the clean one only by an O atom or an added H. r²SCAN relaxed the likeliest forms, and some that were built by rule, with the charge 0 or −1. In each charge that it held, it also relaxed any new form among the lowest two that another learned potential found from those forms and 32 or more distortions. That search had two rounds, whose starts and forms are counted together, repeats included. The second had more and other distortions, and handed up to twice as many forms to r²SCAN. HSE06 relaxed the lowest of them and further starts, with the charge 0 or −1. Each charge's lowest state was then solved again, in every functional, with a free spin and a search for lower electronic states. A charge counts only if it stays at the defect. Its periodic images are removed by this study's own solution of Komsa and Pasquarello's model, with a Gaussian charge and a fitted dipole between layers of calculated permittivity, lined up at the far atoms. As a check, HSE06 relaxed each state again in a cell of twice the area, without that search. A layer's band edges are calculated apart, in the same functional on a k-mesh, and lined up by the potential at its inner atoms. They are the bulk material's, and lack a thin layer's confinement, though a monolayer's are those of the lone sheet. A crystal's have r²SCAN's shift from spin–orbit coupling, which nothing else has, and a glass's lie in the tails of its bands. No energy has vibrations or temperature.", "known_errors": "Against 10 measured levels of dangling bonds at Si and SiC under SiO₂, HSE06 was 0.58 eV off on average (28% of the gap). That failed our check, as it did no better between like cases than predicting no change. On Si its +1/0 levels were on average 0.31 eV too low (28%), and its 0/−1 levels 0.13 eV too high (12%). On SiC those of a C adatom over a second-layer C, which may not be the measured centre, were 2.01 eV too high (62%). Against 46 measured levels of main-group defects in bulk crystals, placed in the middle of such stacks' channels, HSE06 gave a value for 43, and was 0.13 eV off on average (7% of the gap). That missed our marks, but beat predicting no change between like cases. Against 24 measured levels of transition metals placed likewise, HSE06 was 0.18 eV off on average (13% of the gap). That passed our check. Against 9 measured levels in insulators, which are less surely assigned, HSE06 gave a value for 7, and was 0.54 eV off on average (8% of the insulator's calculated gap), mostly too low. That missed our marks, but beat predicting no change between like cases. Against 36 measured valence offsets at insulators, HSE06 was 0.73 eV off on average (36% of their size), mostly too low. That missed our marks, but beat predicting no change between like cases. HSE06's isotropic hyperfine couplings were a median of 22% from 9 measured ones. That missed our marks, but beat predicting no change between like cases. A 4×4 k-mesh moved r²SCAN's formation energies of seven defects by up to 0.03 eV (about 1%) in a stack on Si that is 12 Å wide, and a Si vacancy's by 0.18 eV (about 5%) in one of 11 Å. The search for forms had one round unless the method says two, and it can miss a lower one, above all in a glass. After one round, a harder search put some charge over 0.1 eV lower in r²SCAN in 18 of 70 random defects, by 0.55 eV on average (19% of those formation energies) and up to 1.3. After two, a third round did so in 8 of 50 others, by 0.47 eV on average (23% of those formation energies) and up to 1.0. A state with fewer than two unpaired electrons had our DFT code's light search for lower electronic states, and its standard one lowered none of 180 such states. In 139 defects, VASP's r²SCAN levels on the same structures differed by 0.02 eV on average (0.8% of the first layer's HSE06 gap).", "notes": ["None of the other charges that were tried gave HSE06 a deep level in that range. This cell can't show a shallow level.", "The defect may have further levels in its own layer's wider gap, since a charge whose orbital lies in the bands of amorphous In₃GaZn₂O₈ can't be kept on it here."], "conventions": "Edges, levels and orbitals count from each functional's own valence edge of amorphous In₃GaZn₂O₈, where that layer comes nearest to the defect. A formation energy has the Fermi level there, and exchanges atoms with α-Ga and fcc Al. A solid element has its r²SCAN structure, a dense k-mesh, and no spin unless it's Cr, Mn, Fe, Co or Ni. A hybrid's energy for a metal is a doubtful zero, as the program often warned there of an unstable state, and its search lowered Co and Ni by 0.1 to 0.3 eV an atom. Atoms keep their numbers in the clean stack. The near atoms' places count from the defect's centre, with z across the layers. Each is at its periodic image nearest that, so a bond may cross the cell's edge. An IAO charge is an atom's charge in our DFT code's intrinsic atomic orbitals.", "the_site_in_the_clean_stack_in_HSE06": {"atoms": [{"atom": "Al170", "bonds_angstrom": ["O 1.739", "O 1.764", "O 1.797", "O 1.832"], "bond_angles_degrees": [94.7, 97.5, 98.3, 106.5, 121.0, 141.1], "iao_charge": 1.31}]}, "band_edges_eV": {"HSE06": {"amorphous In₃GaZn₂O₈": {"valence": 0.0, "conduction": 2.26}, "amorphous Al₂O₃": {"valence": -0.45, "conduction": 4.99}}, "HISS": {"amorphous In₃GaZn₂O₈": {"valence": 0.0, "conduction": 3.19}, "amorphous Al₂O₃": {"valence": -0.55, "conduction": 5.96}}, "TASK": {"amorphous In₃GaZn₂O₈": {"valence": 0.0, "conduction": 2.07}, "amorphous Al₂O₃": {"valence": -0.58, "conduction": 5.54}}, "r²SCAN": {"amorphous In₃GaZn₂O₈": {"valence": 0.0, "conduction": 1.18}, "amorphous Al₂O₃": {"valence": -0.45, "conduction": 3.92}}}, "lowest held charges as the Fermi level rises through the gap of amorphous In₃GaZn₂O₈": {"HSE06": ["0"], "HISS": ["0"], "TASK": ["0"], "r²SCAN": ["0"]}, "charge_states": [{"charge": "0", "formation_energy_eV": {"HSE06": 2.83, "HISS": 3.0, "r²SCAN": 2.89}, "in_HSE06": {"net_spin_moment_mu_B": 0, "atoms": [{"atom": "Ga271", "bonds_angstrom": {"O269": 1.813, "O69": 1.828, "O252": 1.886, "O97": 1.903}, "bond_angles_degrees": [93.8, 96.4, 97.1, 106.5, 119.7, 145.0], "iao_charge": 1.13}], "new_bonds_angstrom": {"O69–Ga271": 1.83, "O97–Ga271": 1.9, "O252–Ga271": 1.89, "O269–Ga271": 1.81}, "largest_move_of_a_host_atom_angstrom": {"within 5 Å": 0.12, "beyond": 0.03}, "included_correction_for_periodic_images_eV": 0.0, "near_atoms_angstrom": {"Ga271": [0.0, 0.0, 0.0], "O269": [0.56, 0.21, -1.71], "O69": [1.04, 1.1, 1.03], "O252": [0.4, -1.59, 0.92], "O97": [-1.78, -0.53, -0.4], "O222": [-1.27, 2.03, -1.23], "Al165": [-2.28, 0.21, -2.03], "O93": [-1.77, 1.25, 2.23], "Al162": [0.01, 1.9, -2.48], "In27": [2.54, -0.17, 1.9], "Zn51": [-0.01, -1.5, 2.86], "In9": [-2.82, -0.38, 1.61], "Al144": [1.31, -0.77, -2.92], "Al155": [0.45, -3.3, 0.38], "In26": [0.06, 2.12, 2.66], "Al187": [-2.55, -2.39, -0.74], "O235": [2.67, -1.45, -1.96]}}, "change of HSE06's formation energy in a cell of twice the area, eV": 0.0}], "to_add_to_HSE06's_formation_energies_eV": {"with Al from amorphous Al₂O₃ that is in equilibrium with the element O": -7.49}, "charges_tried_and_not_held": {"HSE06": {"−1": "an electron lay in the stack's own empty states, wholly or in part"}, "r²SCAN": {"−1": "an electron lay in the stack's own empty states, wholly or in part"}}, "agreement_of_the_functionals": {"formation_energies_of_one_sign": "1 of 1"}, "run_times": ["r²SCAN relaxation in our DFT code, 8 runs (270 atoms): 64 to 314 s each on 16 vCPUs (AMD EPYC, Intel Xeon).", "search of the defect's forms with the learned potential PET-MAD, 2 runs (270 atoms): 259 to 262 s each on 16 vCPUs (Intel Xeon).", "r²SCAN single point with a search for lower states in our DFT code, 2 runs (270 atoms): 129 to 290 s each on 16 vCPUs (AMD EPYC, Intel Xeon).", "r²SCAN rough single points on the proposed forms in our DFT code, 2 runs (270 atoms): 110 to 165 s each on 16 vCPUs (AMD EPYC, Intel Xeon).", "relaxations with a learned potential, and not DFT, 2 runs (270 atoms): 9 to 17 s each on one shared H100.", "HSE06 relaxation in our DFT code, 2 runs (270 to 540 atoms): 25 to 32 s each on one H200.", "HSE06 single point with a search for lower states in our DFT code, 2 runs (270 atoms): 598 to 1,323 s each on 32 vCPUs (AMD EPYC, AMD EPYC 9755).", "HSE06 relaxation in our DFT code (270 atoms): 1,240 s on 16 vCPUs (Intel Xeon).", "HSE06 relaxation in our DFT code (270 atoms): 575 s on 32 vCPUs (AMD EPYC).", "HISS single point with a search for lower states in our DFT code, 2 runs (270 atoms): 909 to 1,065 s each on 32 vCPUs (AMD EPYC 9755, Intel Xeon).", "TASK single point with a search for lower states in our DFT code, 2 runs (270 atoms): 136 to 324 s each on 16 vCPUs (AMD EPYC, Intel Xeon 6975P-C).", "HSE06 relaxation in our DFT code (540 atoms): 40 s on one H100."]}